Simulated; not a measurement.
{"formula": "CsPF6", "space_group": "R-3m", "property": "band gap", "method": {"name": "HSE06, without phonons or spin–orbit coupling, but for the values that name the coupling", "program": "dft"}, "notes": ["Coordinates of k are in the reciprocal axes of the conventional cell."], "structure": {"cell": {"a": 5.619, "c": 14.787}, "sites": [["Cs", "3a", 0, 0, 0], ["P", "3b", 0, 0, 0.5], ["F", "18h", 0.1359, 0.8641, 0.4369]], "relaxed_in": "r²SCAN", "starting_structure": "a calculated one from the Materials Project"}, "values": {"band_gap_eV": 9.91, "gap_type": "indirect", "valence_top_at": "zone-boundary point k = (0, 0, 1.5)", "conduction_bottom_at": "Γ", "least_direct_gap_eV": 10.02, "least_direct_gap_at": "Γ", "band_gap_with_spin_orbit_eV": 9.89}, "ground_state": {"method": "r²SCAN", "program": "dft", "energy_above_hull_meV_per_atom": 0, "band_gap_eV": 8.53, "magnetic_order": "none"}, "notes_on_the_results": {"notes": ["The gap with spin–orbit coupling is HSE06's, less the 0.02 eV that the coupling takes from the gap in r²SCAN on this structure."], "on_the_method": {"known_error": "In our tests on 19 halides to which it gave over 6 eV, HSE06 was 2 eV narrower than the measured gap on average."}}, "run_times": {"this_property": ["HSE06 single point with band energies (8 atoms, 50 k-points, bands at 2 k-points): 7 s on 16 vCPUs (AMD EPYC).", "r²SCAN+SOC single point with band energies (8 atoms, 4×4×4 k-mesh, with a search for the band edges over many further k-points): 3 s on 16 vCPUs (AMD EPYC).", "Together these used 2.7 vCPU-minutes.", "Of these, the runs added for a study of the band edges with spin–orbit coupling (methods run: r²SCAN+SOC) used 48 vCPU-seconds.", "A calculation may also rest on runs that weren't added for it."]}}